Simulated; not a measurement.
{"molecule": "AlH(OSiMe3)", "what": "The cross section and rate for the ionisation of hydrido(trimethylsiloxo)aluminium by electrons, with its polarisability, in the gas", "formula": "C3H10AlOSi", "ligands": {"OSiMe3": "trimethylsiloxo"}, "about": "Each species is calculated as one molecule in vacuum, in its lowest form found. Molecules are chosen to fill series, and some have never been made.", "series": ["The ions of MH(OSiMe3), in the gas", "The ions of Al(OSiMe3)X, in the gas", "The ions of AlHX, in the gas"], "method": {"structure": "The lowest form found of the neutral, a doublet, from starts that the learned potential OrbMol-v2 proposed. It was relaxed in ωB97X-D3(BJ), in PySCF.", "cross_section": "The binary-encounter-Bethe (BEB) model of Kim and Rudd (Phys. Rev. A 50, 3954), a formula with no fitted constant, on the binding and kinetic energies of Hartree–Fock orbitals from PySCF 2.15.1. Those are in def2-TZVP. The level with the largest share (97%) of the orbital that ωB97X-D3(BJ)'s ion lacks is moved to ωB97M-V's vertical ionisation energy, as is any that lies above that, and the others keep Hartree–Fock's energies, which are often too deep. The rates depend strongly on those levels, so they're rougher than the peak. It's the total over all the ions that a collision gives, but leaves out excitation followed by autoionisation. Orbitals of like energies are listed together. Atoms beyond Ne have that basis uncontracted, and SBKJC core potentials, after Huo and Kim (Chem. Phys. Lett. 319, 576). Ionisation from those cores is left out.", "on_G₀W₀'s_levels": "The same sum, on ωB97X-D3(BJ)'s orbitals in that basis, with their binding energies from PySCF's G₀W₀ (density-fitted, by analytic continuation), and with no level moved. Each estimates a band of the photoelectron spectrum, without spin–orbit coupling, though beyond about 20 eV a real band often breaks up into satellites. Levels that DFT puts deeper than 40 eV only keep DFT's energies, and are marked so. A level's make-up is Löwdin's, in the free atoms' orbitals. Each spin has levels of its own, which only roughly stand for the ion's multiplets.", "dipole_and_polarisability": "ωB97M-V without its VV10 term, in PySCF, with all electrons in x2c-TZVPPall and diffuse functions. The polarisability is the electronic part alone, from the dipole in small static fields."}, "checks_against_measurements": ["On 13 measured peak cross sections of main-group molecules (etchants, CO2 and halides of Si, Ga, Ge and Sn), BEB on Hartree–Fock's levels is off by a mean of 1.54 Å² (20.6%), and it misses the limits that were set beforehand (20% in values, 50% in their differences, and 85% of those with the right sign). Its mean signed error is -9.8%, and its largest is 3.71 Å². Its differences between related molecules are 38% off, and 10 of the 11 that are clearly not zero have the right sign. On those 13, BEB on G₀W₀'s levels is off by 22.7%, and misses the limits too. On 7 more (alcohols, oxides of nitrogen and C2H2), which are too few to judge, the two are off by 12.5% and 20.6%, or 16.1% and 19.5% with a rough value for SiMe4.", "The rates, and the cross sections away from the peak, aren't checked.", "On 240 measured photoelectron bands up to 20 eV, of 50 small closed-shell molecules with no metal (matched in order), G₀W₀ is off by a mean of 0.24 eV (1.6%) and at most 1.0 eV, which passes the limit of 3% that was set beforehand. On 58 measured first bands of closed shells, many with heavy atoms, G₀W₀ is off by a mean of 0.15 eV (1.3%) and at most 0.5 eV, which passes the limit of 3% that was set beforehand. Radicals' aren't checked.", "On 16 measured polarisabilities (of hydrides, halides, three metallocenes and OsO4), ωB97M-V is off by a mean of 0.31 Å³ (3.6%), which passes the limit of 6% that was set beforehand, as do its trends. It had no case like this one, so this counts as unchecked."], "vertical_ionisation_energy_eV": {"ωB97M-V": 7.49, "PBE0-D3(BJ)": 7.65, "r²SCAN-D4": 7.65, "B2GP-PLYP-D3(BJ)": 7.57, "CCSD(T)": 7.57}, "Hartree–Fock_orbitals_[binding_eV,kinetic_eV,electrons]": [[8.3, 13.5, 1, "moved to the ionisation energy"], [11.4, 33.2, 4], [12.2, 15.3, 1], [13.3, 21.4, 1], [13.8, 41.6, 4], [14.3, 27.3, 3], [14.6, 25.4, 1], [14.8, 28.1, 4], [15.4, 28.2, 4], [15.7, 25.5, 2], [18.9, 40.3, 2], [25.0, 33.0, 4], [26.1, 29.5, 2], [35.1, 71.7, 2], [304.6, 435.9, 6], [558.5, 794.4, 2]], "BEB_cross_section_Å²": {"8 eV": 0.109, "10 eV": 0.536, "12 eV": 1.01, "15 eV": 2.41, "20 eV": 6.32, "30 eV": 11.6, "50 eV": 15.7, "70 eV": 16.4, "100 eV": 15.8, "200 eV": 12.3, "500 eV": 7.12, "1000 eV": 4.29}, "its_peak": {"eV": 70, "Å²": 16.4}, "BEB_rate_coefficient_for_Maxwellian_electrons_m³_per_s": {"kT = 2 eV": {"value": 6.7e-16, "with_the_methods'_highest_and_lowest_ionisation_energies": [6.2e-16, 6.7e-16]}, "kT = 3 eV": {"value": 4.2e-15, "with_the_methods'_highest_and_lowest_ionisation_energies": [4e-15, 4.2e-15]}, "kT = 5 eV": {"value": 2.4e-14, "with_the_methods'_highest_and_lowest_ionisation_energies": [2.3e-14, 2.4e-14]}, "kT = 10 eV": {"value": 1.2e-13, "with_the_methods'_highest_and_lowest_ionisation_energies": [1.2e-13, 1.2e-13]}}, "on_G₀W₀'s_levels": {"G₀W₀_levels_[binding_eV,kinetic_eV,electrons,make-up]": [[7.9, 15.2, 1, "42% Al 3p, 32% Al 3s"], [10.6, 35.9, 4, "59% C 2p"], [11.8, 20.4, 1, "47% H 1s"], [12.5, 31.2, 1, "33% H 1s, 29% O 2p"], [12.5, 43.7, 3, "55% O 2p, 21% C 2p"], [12.8, 36.8, 1, "42% O 2p, 26% H 1s"], [13.6, 27.0, 4, "52% C 2p, 35% H 1s"], [14.0, 27.7, 4, "54% C 2p, 32% H 1s"], [14.4, 26.0, 4, "52% C 2p, 29% H 1s"], [14.7, 24.8, 2, "54% C 2p, 22% H 1s"], [17.1, 38.1, 2, "55% O 2p"], [22.1, 33.8, 4, "51% C 2s, 37% H 1s"], [22.9, 30.1, 2, "49% C 2s, 33% H 1s"], [29.5, 72.1, 2, "76% O 2s"], [278.8, 435.5, 6, "99% C 1s", "DFT's"], [522.2, 793.8, 2, "100% O 1s", "DFT's"]], "BEB_cross_section_Å²": {"8 eV": 0.0105, "10 eV": 0.363, "12 eV": 0.993, "15 eV": 2.97, "20 eV": 7.4, "30 eV": 13.3, "50 eV": 17.6, "70 eV": 18.2, "100 eV": 17.4, "200 eV": 13.5, "500 eV": 7.75, "1000 eV": 4.65}, "its_peak": {"eV": 68, "Å²": 18.2}, "BEB_rate_coefficient_for_Maxwellian_electrons_m³_per_s": {"kT = 2 eV": 6.3e-16, "kT = 3 eV": 4.4e-15, "kT = 5 eV": 2.7e-14, "kT = 10 eV": 1.3e-13}, "agreement": "Its first level, at 7.94 eV, is 6% above ωB97M-V's vertical ionisation energy. Its peak is 11% above that on Hartree–Fock's levels, and its rate at kT = 3 eV is 6% above theirs."}, "in_ωB97M-V": {"dipole_moment_D": 0.84, "mean_polarisability_Å³": 15.4}, "atoms_in_ωB97X-D3(BJ)_Å": "Al 0.000 0.000 0.000; H -0.798 0.106 1.393; C 2.360 1.185 -2.882; Si 1.361 2.328 -1.790; C 0.092 3.238 -2.815; C 2.489 3.544 -0.935; O 0.577 1.448 -0.642; H 1.712 0.451 -3.387; H 3.109 0.629 -2.295; H 2.896 1.753 -3.660; H 0.580 3.856 -3.586; H -0.584 2.534 -3.326; H -0.521 3.902 -2.185; H 3.027 4.166 -1.670; H 3.240 3.024 -0.319; H 1.917 4.216 -0.276", "run_times": ["ωB97X-D3(BJ) relaxations of a neutral species, with its vibrations, and its single points in four functionals and with spin–orbit coupling, and its ions at that structure, its Hartree–Fock orbitals and its dipole in small fields, in PySCF (16 atoms): 737 s on 8 vCPUs (AMD EPYC).", "ωB97X-D3(BJ) single points of a neutral and its cation, with the neutral's Hartree–Fock orbitals and G0W0 levels, in PySCF (16 atoms): 103 s on 4 vCPUs (Intel Xeon)."]}